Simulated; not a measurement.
{"formula": "Ce2OSBr2", "space_group": "Pmc2_1", "property": "band gap", "method": {"name": "HSE06, without phonons or spin–orbit coupling", "program": "dft", "known_error": "We have no test on such magnets, and in our tests on 44 magnetic insulators of 3d metals HSE06 missed the measured gap by 0.7 eV on average."}, "notes": ["Whether the gap is direct is judged in the zone of the magnetic cell, which is twice as large as the crystal's primitive cell and folds its bands.", "The remaining notes are on the crystal's structure and ground state.", "r²SCAN leaves the 4f electron of trivalent Ce at the Fermi level, which can make an insulator a metal. A partly filled 4f shell has several states in r²SCAN, and a calculation can end in one that is up to 0.1 eV per atom above the lowest.", "r²SCAN+rVV10 can choose the wrong magnetic order, or give one to a crystal that really has none."], "caution": "The crystal's structure or ground state is in some doubt; see the notes after the results.", "values": {"band_gap_eV": 2.62, "gap_type": "direct", "least_direct_gap_eV": 2.62}, "structure": {"cell": {"a": 4.084, "b": 10.575, "c": 7.232}, "sites": [["Ce", "2a", 0, 0.0735, 0], ["Ce", "2b", 0.5, 0.2351, 0.4114], ["O", "2a", 0, 0.1326, 0.3409], ["S", "2b", 0.5, 0.057, 0.6998], ["Br", "2a", 0, 0.401, 0.5875], ["Br", "2b", 0.5, 0.2957, 0.0172]], "relaxed_in": "r²SCAN+rVV10", "starting_structure": "a calculated one from the Alexandria database"}, "ground_state": {"method": "r²SCAN+rVV10", "program": "dft", "energy_above_hull_meV_per_atom": 80, "band_gap_eV": 0.41, "magnetic_order": "antiferromagnetic", "kind_of_order_is_decided_in_this_method": false}, "notes_on_the_results": {"notes": ["The remaining notes are on the crystal's structure and ground state.", "One compound that might be among its lowest competing phases, Ce₁₀OS₁₄ (from the Materials Project, space group I4_1/acd, with 100 atoms in its primitive cell), went uncalculated, so the energy above the hull may be too low.", "The magnetic order is undecided, since the states that were compared may fill their orbitals differently."]}, "run_times": {"this_property": ["HSE06 single point with band energies, with its SCF unconverged, 2 runs (24 atoms, 18 k-points, bands at 6 k-points, spin-polarised): 4.0 to 10 min each on 32 vCPUs (Intel Xeon).", "PBEsol+U single point, with its SCF unconverged (24 atoms, 4 k-points, spin-polarised): 4.4 min on 4 vCPUs (Intel Xeon).", "PBEsol+U single point, with its SCF unconverged (24 atoms, 4 k-points, spin-polarised): 4.3 min on 16 vCPUs (Intel Xeon).", "PBEsol+U single point (24 atoms, 4 k-points, spin-polarised): 6.0 min on 16 vCPUs (Intel Xeon).", "PBEsol+U single point (24 atoms, 4 k-points, spin-polarised): 1.8 min on 4 vCPUs (Intel Xeon).", "PBEsol+U search for the lowest filling of the orbitals (24 atoms, 4 k-points, spin-polarised, light settings): 16 min on 4 vCPUs (Intel Xeon).", "HSE06 single point with band energies (24 atoms, 18 k-points, bands at 6 k-points, spin-polarised): 32 min on 32 vCPUs (Intel Xeon).", "Together these used 29 vCPU-hours."]}}